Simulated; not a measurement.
{"formula": "Sb", "space_group": "R-3m", "property": "sound speeds, the Debye temperature, and rough estimates of the thermal conductivity", "method": {"name": "Christoffel's equation for sound, starting from the crystal as relaxed in r²SCAN", "program": "VASP 6.6.1", "run_in": "r²SCAN", "by_quantity": ["Debye temperature, longitudinal speed of sound, transverse speed of sound: r²SCAN, from the elastic constants"], "in_general": "The elastic constants, from strained cells in the ground state's own method, give the speeds and the Debye temperature. Cahill's model gives the conductivity of a glass, and Slack's formula a rough one for the crystal, with no scattering calculated and the anharmonicity guessed from Poisson's ratio. In our test on 51 measured crystals, with r²SCAN's elastic constants, Slack's was typically off by a factor of 2.6, either way. The ground state's own program gives the stresses. Our own scripts fit the elastic constants to them, and apply the published formulas.", "caveats": ["r²SCAN has no long-range dispersion forces, so any speed that rests on contacts between neutral layers, chains or molecules is unsure."]}, "notes": ["r²SCAN has no long-range dispersion forces, so any speed that rests on contacts between neutral layers, chains or molecules is unsure."], "values": {"longitudinal_sound_speed_of_a_polycrystal_in_km/s": 3.24, "shear_sound_speed_of_a_polycrystal_in_km/s": 1.97, "Debye_mean_of_the_sound_speeds_in_km/s": 2.04, "highest_sound_speed_in_any_direction_in_km/s": 4.22, "lowest_sound_speed_in_any_direction_in_km/s": 1.47, "acoustic_impedance_of_a_polycrystal_in_MRayl": 20.7, "Debye_temperature_from_the_elastic_constants_in_K": 193, "least_lattice_thermal_conductivity_at_300_K_by_Cahill's_model_in_W/(m_K)": 0.39, "lattice_thermal_conductivity_at_300_K_by_Slack's_formula_in_W/(m_K)": 10.8}, "structure": {"cell": {"a": 4.352, "c": 11.56}, "sites": [["Sb", "6c", 0, 0, 0.2313]], "relaxed_in": "r²SCAN", "starting_structure": "a measured one from the Crystallography Open Database"}, "notes_on_the_results": {"notes": ["Sound, from the elastic constants by VASP's r²SCAN: in a polycrystal 3.24 km/s lengthwise and 1.97 in shear, from a bulk modulus of 34.2 GPa, a shear modulus of 24.7 GPa and a density of 6.40 g/cm³. Its acoustic impedance is 20.7 MRayl.", "The three waves' speeds in km/s are 3.90, 2.85 and 1.47 along a; 2.23, 2.17 and 2.17 along c. Over all directions they range from 1.47 to 4.22.", "Debye temperature: 193 K, from a mean speed of 2.04 km/s, which is over the single crystal's directions and weights the slowest waves most.", "Cahill's model gives 0.39 W/(m K) at 300 K for the conductivity that its lattice would have as a glass, which is roughly the least that it could have.", "Slack's formula gives 11 W/(m K) at 300 K, for 2 atoms in the primitive cell and a Grüneisen parameter of 1.32, which is only guessed from Poisson's ratio, 0.21. No scattering of phonons was calculated."]}, "run_times": {"this_calculation": ["The learned potential PET-OMat, finite-difference Hessian to precondition DFT's relaxation, 4 runs (2 atoms): 8 to 9 s each on 4 vCPUs (Intel Xeon), summing to 35 s.", "VASP, r²SCAN relaxation in a fixed cell for the elastic constants, 4 runs (2 atoms, 19×19×19 k-mesh): from 10 min (2 steps) to 15 min (3 steps) on 32 vCPUs, summing to 51 min.", "Together these used 27 vCPU-hours."]}}